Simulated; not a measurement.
{"material": "Ta₃Sn on diamond(001)", "family": "contacts to diamond", "design": {"semiconductor": "diamond", "face": "(001)", "contact": "Ta3Sn", "termination": null}, "name": "Ta₃Sn on diamond(001)", "semiconductor": "diamond", "semiconductor_face": "(001)", "contact": "Ta3Sn", "contact_structure": "relaxed from COD 4123983", "contact_space_group": "Pm-3n", "spin": "none, so any magnetic order is left out", "terminating_element": null, "segregated_element": null, "method": "Periodic cells of alternating semiconductor and contact, each with two interfaces and its own orientation of the contact, which takes the strain. The learned potential PET-MAD chose each cell's endings and arrangement. Our DFT code then relaxed all but the semiconductor's middle in r²SCAN (PAW, 480 eV). A barrier joins r²SCAN's Fermi level to the bulk's HSE06 band edges through the electrostatic potential in that middle, with spin–orbit coupling in the valence edge. It and the interface energy are means of the cell's two interfaces. The interface energy is against the bulk semiconductor and the strained contact, whose strain energy is the learned potential's, at the chemical potentials given, which are in the middle of any range that is left free, and against the pure element for any added atoms. That with no reservoir has each cell at the potentials that favour it least, of those that the two crystals allow. A relaxation has settled once its forces are under 0.12 eV/Å and the next step promises under 0.03 eV, or once they are under 0.35 eV/Å and two steps have gained under 0.03 eV.", "check_against_measurements": {"summary": "This method failed its comparison with measurements on such contacts. Against published hole barriers of 38 contacts on bare or terminated diamond, it was 0.62 eV off (root mean square), and 0.31 eV too high on average. The difference between two contacts or terminations was 0.66 eV off, which ties with the 0.67 eV of predicting none. Compounds and interface energies are unchecked. That comparison came before terminated faces were made to keep their order, and a rerun of most of those cases was no better. The calculated gap is 5.30 eV, against a measured 5.47 (as quoted by Baumann and Nemanich, Journal of Applied Physics 83, 2072, 1998). So these values are this method's, and aren't known to be a real contact's.", "properties": {}}, "notes": ["every interface is clean and at 0 K; the search lets the outer 3 to 4 Å of each crystal mix, which for a reactive metal can take up most or all of the contact, as that may be only 11 Å thick", "the search is short and can miss the lowest arrangement, and the barriers have no image lowering or band bending", "the k-mesh is shifted to leave out the zone's centre, so states at a band's very edge aren't sampled; a negative barrier means that the Fermi level lies in the band, and its size is rough", "VASP supplied the band edges' small steps from the k-mesh to the true extrema, and the spin–orbit shift"], "electron_barrier_eV": 3.79, "hole_barrier_eV": 1.5, "hse06_band_gap_eV": 5.3, "interface_energy_J_per_m2": 3.59, "interface_energy_with_no_reservoir_J_per_m2": 3.64, "values_are": "means over the cells", "cells_without_a_result": 0, "barrier_standard_error_eV": 0.25, "barrier_standard_error_is": "from these cells' scatter", "chemical_potentials_against_the_elements_eV": {"C": 0.0, "Ta": -0.08, "Sn": -0.23}, "cells": [{"contact_face": "(110)", "contact_strains_percent": [0.9, -4.9], "area_angstrom2": 38.0, "formula": "C121Sn6Ta24", "electron_barrier_eV": 3.81, "hole_barrier_eV": 1.49, "interface_energy_J_per_m2": 3.51, "k_mesh": [6, 4, 1], "largest_force_eV_per_angstrom": 0.252, "relaxation_settled": true, "thickest_mixed_layer_angstrom": 0.3, "contact_atoms": 30, "contact_atoms_over_3.6_angstrom_from_the_semiconductors": 16, "structure_from_the_learned_potential": {"lattice_angstrom": [[5.035, 0.0, 0.0], [0.0, 7.553, 0.0], [-2.509, -2.511, 32.623]], "species": ["Sn", "Sn", "Ta", "Ta", "Ta", "Ta", "C", "Ta", "Ta", "C", "C", "C", "C", "C", "C", "C", "C", "C", "C", "C", "C", "C", "C", "C", "C", "C", "C", "C", "C", "C", "C", "C", "C", "C", "C", "C", "C", "C", "C", "C", "C", "C", "C", "C", "C", "C", "C", "C", "C", "C", "C", "C", "C", "C", "C", "C", "C", "C", "C", "C", "C", "C", "C", "C", "C", "C", "C", "C", "C", "C", "C", "C", "C", "C", "C", "C", "C", "C", "C", "C", "C", "C", "C", "C", "C", "C", "C", "C", "C", "C", "C", "C", "C", "C", "C", "C", "C", "C", "C", "C", "C", "C", "C", "C", "C", "C", "C", "C", "C", "C", "C", "C", "C", "C", "C", "C", "C", "C", "C", "C", "C", "C", "C", "C", "C", "C", "C", "C", "C", "Ta", "Ta", "Ta", "Ta", "Ta", "Ta", "Sn", "Sn", "Ta", "Ta", "Ta", "Ta", "Ta", "Ta", "Sn", "Sn", "Ta", "Ta", "Ta", "Ta", "Ta", "Ta"], "cartesian_positions_angstrom": [[5.026, 5.637, -12.119], [2.508, 1.913, -12.116], [2.476, 6.705, -11.072], [0.018, 0.855, -11.061], [1.253, 3.769, -10.158], [3.771, 3.781, -10.124], [3.756, 7.523, -9.506], [0.19, 6.112, -9.214], [2.364, 1.459, -9.204], [3.767, 0.001, -8.04], [1.26, 7.548, -8.017], [3.784, 4.606, -7.969], [3.764, 2.938, -7.967], [1.234, 2.965, -7.945], [1.275, 4.578, -7.945], [0.007, 0.059, -7.189], [2.503, 7.496, -7.18], [5.017, 2.62, -7.146], [2.531, 4.929, -7.142], [2.511, 2.608, -7.113], [-0.002, 4.944, -7.119], [5.042, 1.307, -6.276], [2.523, 6.239, -6.278], [5.031, 6.278, -6.262], [2.523, 1.277, -6.26], [2.52, 3.776, -6.134], [5.032, 3.774, -6.142], [1.262, 1.279, -5.375], [3.776, 1.272, -5.371], [1.262, 6.281, -5.374], [3.773, 6.277, -5.373], [3.777, 3.768, -5.288], [1.258, 3.776, -5.297], [1.256, 0.006, -4.475], [3.776, -0.002, -4.472], [1.266, 2.516, -4.438], [3.781, 2.508, -4.435], [1.253, 5.038, -4.436], [3.774, 5.035, -4.438], [2.518, 0.0, -3.561], [2.518, 2.518, -3.561], [2.518, 5.036, -3.561], [0.0, 0.0, -3.561], [0.0, 2.518, -3.561], [0.0, 5.036, -3.561], [2.518, 1.259, -2.67], [2.518, 3.777, -2.67], [2.518, 6.294, -2.67], [0.0, 1.259, -2.67], [0.0, 3.777, -2.67], [5.036, 6.294, -2.67], [3.777, 6.294, -1.78], [3.777, 1.259, -1.78], [3.777, 3.777, -1.78], [1.259, 6.294, -1.78], [1.259, 1.259, -1.78], [1.259, 3.777, -1.78], [3.777, 7.553, -0.89], [3.777, 2.518, -0.89], [3.777, 5.036, -0.89], [1.259, 7.553, -0.89], [1.259, 2.518, -0.89], [1.259, 5.036, -0.89], [0.0, 5.036, 0.0], [0.0, 0.0, 0.0], [0.0, 2.518, 0.0], [2.518, 5.036, 0.0], [2.518, 0.0, 0.0], [2.518, 2.518, 0.0], [0.0, 6.294, 0.89], [0.0, 1.259, 0.89], [0.0, 3.777, 0.89], [2.518, 6.294, 0.89], [2.518, 1.259, 0.89], [2.518, 3.777, 0.89], [1.259, 3.777, 1.78], [1.259, 6.294, 1.78], [1.259, 1.259, 1.78], [3.777, 3.777, 1.78], [3.777, 6.294, 1.78], [3.777, 1.259, 1.78], [1.259, 5.036, 2.67], [1.259, 7.553, 2.67], [1.259, 2.518, 2.67], [3.777, 5.036, 2.67], [3.777, 7.553, 2.67], [3.777, 2.518, 2.67], [2.518, 2.518, 3.561], [2.518, 5.036, 3.561], [2.518, 0.0, 3.561], [5.036, 2.518, 3.561], [5.036, 5.036, 3.561], [5.036, 0.0, 3.561], [5.042, 3.769, 4.441], [2.52, 6.299, 4.442], [0.005, 6.299, 4.44], [2.523, 3.77, 4.441], [-0.002, 1.257, 4.471], [2.523, 1.264, 4.468], [3.781, 6.298, 5.328], [1.265, 3.778, 5.323], [1.263, 6.298, 5.325], [3.783, 3.775, 5.325], [1.262, 1.253, 5.373], [3.778, 1.263, 5.374], [1.257, 5.039, 6.182], [3.773, 5.033, 6.183], [3.783, 2.542, 6.258], [1.262, 2.537, 6.251], [3.78, 7.538, 6.258], [1.263, 7.527, 6.259], [-0.002, 5.035, 7.037], [2.515, 5.052, 7.037], [2.522, 2.549, 7.138], [0.003, 7.535, 7.145], [5.04, 2.576, 7.168], [2.517, 7.502, 7.169], [2.513, 3.877, 8.012], [-0.006, 6.205, 8.019], [5.031, 3.873, 8.047], [-0.003, 1.286, 8.046], [2.515, 6.211, 8.047], [2.512, 1.244, 8.041], [1.259, 5.911, 8.87], [1.257, 4.174, 8.87], [3.771, 5.91, 8.876], [3.768, 4.172, 8.87], [1.255, 1.266, 8.881], [3.769, 1.263, 8.879], [2.513, 2.432, 10.121], [-0.007, 0.106, 10.123], [1.252, 5.043, 10.974], [3.77, 5.041, 10.975], [2.513, 0.433, 12.156], [-0.005, 2.098, 12.155], [-0.004, 6.868, 13.02], [2.514, 3.216, 13.021], [2.513, 5.984, 13.98], [-0.005, 4.098, 13.982], [3.776, 1.262, 14.858], [1.258, 1.259, 14.859], [2.516, 4.12, 15.831], [-0.004, 5.96, 15.83], [-0.002, 3.149, 16.79], [2.514, 6.932, 16.792], [2.516, 2.189, 17.765], [-0.004, 0.337, 17.765], [3.775, 5.038, 18.698], [1.257, 5.037, 18.724], [2.512, 0.333, 19.612], [0.004, 2.19, 19.613]]}, "structure_relaxed_in_r2scan": {"lattice_angstrom": [[5.035, 0.0, 0.0], [0.0, 7.553, 0.0], [-2.515, -2.518, 32.595]], "species": ["Sn", "Sn", "Ta", "Ta", "Ta", "Ta", "C", "Ta", "Ta", "C", "C", "C", "C", "C", "C", "C", "C", "C", "C", "C", "C", "C", "C", "C", "C", "C", "C", "C", "C", "C", "C", "C", "C", "C", "C", "C", "C", "C", "C", "C", "C", "C", "C", "C", "C", "C", "C", "C", "C", "C", "C", "C", "C", "C", "C", "C", "C", "C", "C", "C", "C", "C", "C", "C", "C", "C", "C", "C", "C", "C", "C", "C", "C", "C", "C", "C", "C", "C", "C", "C", "C", "C", "C", "C", "C", "C", "C", "C", "C", "C", "C", "C", "C", "C", "C", "C", "C", "C", "C", "C", "C", "C", "C", "C", "C", "C", "C", "C", "C", "C", "C", "C", "C", "C", "C", "C", "C", "C", "C", "C", "C", "C", "C", "C", "C", "C", "C", "C", "C", "Ta", "Ta", "Ta", "Ta", "Ta", "Ta", "Sn", "Sn", "Ta", "Ta", "Ta", "Ta", "Ta", "Ta", "Sn", "Sn", "Ta", "Ta", "Ta", "Ta", "Ta", "Ta"], "cartesian_positions_angstrom": [[5.023, 5.646, -12.123], [2.526, 1.904, -12.121], [2.463, 6.695, -11.038], [0.047, 0.862, -11.029], [1.257, 3.772, -10.19], [3.774, 3.777, -10.181], [3.77, 7.537, -9.517], [0.191, 6.083, -9.214], [2.349, 1.474, -9.206], [3.775, 0.003, -8.057], [1.259, 7.551, -8.038], [3.794, 4.607, -7.973], [3.761, 2.949, -7.971], [1.24, 2.982, -7.95], [1.278, 4.57, -7.949], [0.005, 0.057, -7.187], [2.511, 7.496, -7.186], [5.023, 2.621, -7.136], [2.53, 4.938, -7.139], [2.521, 2.615, -7.1], [-0.002, 4.939, -7.1], [5.03, 1.311, -6.284], [2.517, 6.244, -6.28], [5.024, 6.284, -6.273], [2.527, 1.268, -6.277], [2.524, 3.785, -6.134], [5.03, 3.773, -6.129], [1.26, 1.268, -5.381], [3.774, 1.278, -5.37], [1.253, 6.281, -5.373], [3.774, 6.291, -5.367], [3.776, 3.782, -5.277], [1.261, 3.771, -5.287], [1.259, 0.0, -4.476], [3.777, 0.009, -4.471], [1.262, 2.507, -4.44], [3.775, 2.516, -4.436], [1.256, 5.036, -4.442], [3.778, 5.049, -4.437], [2.518, 0.0, -3.561], [2.518, 2.518, -3.561], [2.518, 5.036, -3.561], [0.0, 0.0, -3.561], [0.0, 2.518, -3.561], [0.0, 5.036, -3.561], [2.518, 1.259, -2.67], [2.518, 3.777, -2.67], [2.518, 6.294, -2.67], [0.0, 1.259, -2.67], [0.0, 3.777, -2.67], [5.036, 6.294, -2.67], [3.777, 6.294, -1.78], [3.777, 1.259, -1.78], [3.777, 3.777, -1.78], [1.259, 6.294, -1.78], [1.259, 1.259, -1.78], [1.259, 3.777, -1.78], [3.777, 7.553, -0.89], [3.777, 2.518, -0.89], [3.777, 5.036, -0.89], [1.259, 7.553, -0.89], [1.259, 2.518, -0.89], [1.259, 5.036, -0.89], [0.0, 5.036, 0.0], [0.0, 0.0, 0.0], [0.0, 2.518, 0.0], [2.518, 5.036, 0.0], [2.518, 0.0, 0.0], [2.518, 2.518, 0.0], [0.0, 6.294, 0.89], [0.0, 1.259, 0.89], [0.0, 3.777, 0.89], [2.518, 6.294, 0.89], [2.518, 1.259, 0.89], [2.518, 3.777, 0.89], [1.259, 3.777, 1.78], [1.259, 6.294, 1.78], [1.259, 1.259, 1.78], [3.777, 3.777, 1.78], [3.777, 6.294, 1.78], [3.777, 1.259, 1.78], [1.259, 5.036, 2.67], [1.259, 7.553, 2.67], [1.259, 2.518, 2.67], [3.777, 5.036, 2.67], [3.777, 7.553, 2.67], [3.777, 2.518, 2.67], [2.518, 2.518, 3.561], [2.518, 5.036, 3.561], [2.518, 0.0, 3.561], [5.036, 2.518, 3.561], [5.036, 5.036, 3.561], [5.036, 0.0, 3.561], [5.031, 3.767, 4.443], [2.517, 6.304, 4.442], [-0.001, 6.305, 4.442], [2.514, 3.767, 4.443], [0.001, 1.259, 4.472], [2.519, 1.257, 4.471], [3.776, 6.302, 5.324], [1.254, 3.774, 5.325], [1.258, 6.306, 5.323], [3.772, 3.769, 5.325], [1.261, 1.26, 5.374], [3.777, 1.259, 5.375], [1.258, 5.041, 6.174], [3.775, 5.036, 6.174], [3.778, 2.535, 6.265], [1.254, 2.537, 6.264], [3.776, 7.536, 6.265], [1.259, 7.539, 6.266], [-0.001, 5.02, 7.027], [2.516, 5.044, 7.028], [2.516, 2.542, 7.152], [-0.0, 7.522, 7.156], [5.034, 2.566, 7.181], [2.518, 7.504, 7.178], [2.519, 3.879, 7.999], [0.001, 6.184, 7.999], [5.036, 3.865, 8.048], [0.0, 1.277, 8.055], [2.52, 6.204, 8.044], [2.519, 1.237, 8.055], [1.252, 5.875, 8.863], [1.27, 4.193, 8.863], [3.787, 5.873, 8.864], [3.768, 4.192, 8.864], [1.26, 1.256, 8.907], [3.777, 1.256, 8.908], [2.519, 2.505, 10.111], [-0.0, 0.01, 10.111], [1.26, 5.034, 11.035], [3.778, 5.034, 11.041], [2.519, 0.401, 12.009], [0.001, 2.114, 12.008], [0.001, 6.892, 12.981], [2.518, 3.176, 12.982], [2.519, 5.981, 13.928], [0.0, 4.087, 13.928], [3.778, 1.258, 14.817], [1.26, 1.256, 14.824], [2.523, 4.117, 15.781], [-0.002, 5.951, 15.78], [0.007, 3.142, 16.74], [2.514, 6.926, 16.74], [2.527, 2.176, 17.718], [-0.006, 0.338, 17.717], [3.778, 5.034, 18.639], [1.26, 5.035, 18.666], [2.516, 0.31, 19.565], [0.003, 2.2, 19.565]]}}, {"contact_face": "(100)", "contact_strains_percent": [0.9, 0.9], "area_angstrom2": 57.1, "formula": "C160Sn10Ta32", "electron_barrier_eV": 4.22, "hole_barrier_eV": 1.07, "interface_energy_J_per_m2": 4.12, "k_mesh": [4, 4, 1], "largest_force_eV_per_angstrom": 0.269, "relaxation_settled": true, "thickest_mixed_layer_angstrom": 0.0, "contact_atoms": 42, "contact_atoms_over_3.6_angstrom_from_the_semiconductors": 26, "structure_from_the_learned_potential": {"lattice_angstrom": [[7.553, 0.0, 0.0], [0.0, 7.553, 0.0], [1.266, 2.525, 29.998]], "species": ["Ta", "Ta", "Sn", "Sn", "Ta", "Ta", "Ta", "Ta", "Ta", "Ta", "C", "C", "C", "C", "C", "C", "C", "C", "C", "C", "C", "C", "C", "C", "C", "C", "C", "C", "C", "C", "C", "C", "C", "C", "C", "C", "C", "C", "C", "C", "C", "C", "C", "C", "C", "C", "C", "C", "C", "C", "C", "C", "C", "C", "C", "C", "C", "C", "C", "C", "C", "C", "C", "C", "C", "C", "C", "C", "C", "C", "C", "C", "C", "C", "C", "C", "C", "C", "C", "C", "C", "C", "C", "C", "C", "C", "C", "C", "C", "C", "C", "C", "C", "C", "C", "C", "C", "C", "C", "C", "C", "C", "C", "C", "C", "C", "C", "C", "C", "C", "C", "C", "C", "C", "C", "C", "C", "C", "C", "C", "C", "C", "C", "C", "C", "C", "C", "C", "C", "C", "C", "C", "C", "C", "C", "C", "C", "C", "C", "C", "C", "C", "C", "C", "C", "C", "C", "C", "C", "C", "C", "C", "C", "C", "C", "C", "C", "C", "C", "C", "C", "C", "C", "C", "C", "C", "C", "C", "C", "C", "Ta", "Ta", "Ta", "Ta", "Ta", "Ta", "Sn", "Sn", "Ta", "Ta", "Ta", "Ta", "Sn", "Sn", "Ta", "Ta", "Ta", "Ta", "Ta", "Ta", "Sn", "Sn", "Ta", "Ta", "Ta", "Ta", "Ta", "Ta", "Sn", "Sn", "Ta", "Ta"], "cartesian_positions_angstrom": [[3.706, 1.182, -10.709], [7.503, 5.016, -10.565], [1.871, 3.116, -9.484], [5.645, 6.977, -9.302], [0.937, 0.172, -9.264], [2.749, 5.861, -9.087], [6.651, 2.244, -9.034], [4.812, 4.092, -9.02], [3.601, 1.261, -8.126], [0.029, 5.014, -7.869], [5.109, 2.539, -7.223], [5.214, 5.039, -7.162], [2.28, 5.034, -7.139], [4.98, 7.541, -7.138], [2.053, 7.532, -7.064], [0.402, 2.568, -7.064], [0.447, 7.526, -7.055], [2.068, 2.536, -7.033], [5.065, 6.294, -6.322], [5.067, 3.773, -6.313], [5.078, 1.268, -6.309], [2.449, 3.793, -6.264], [2.431, 6.272, -6.251], [0.081, 1.266, -6.244], [2.417, 1.277, -6.194], [0.05, 6.347, -6.169], [0.066, 3.725, -6.145], [3.772, 3.777, -5.406], [3.756, 6.293, -5.405], [6.331, 1.267, -5.394], [3.764, 1.257, -5.353], [6.314, 6.323, -5.352], [6.316, 3.752, -5.361], [1.247, 6.268, -5.27], [1.264, 3.81, -5.269], [1.244, 1.261, -5.245], [3.774, -0.01, -4.475], [3.77, 5.04, -4.489], [3.773, 2.522, -4.48], [6.302, 5.028, -4.469], [6.293, 7.568, -4.464], [6.295, 2.514, -4.46], [1.26, 7.547, -4.406], [1.264, 2.533, -4.403], [1.259, 5.038, -4.402], [0.0, 0.0, -3.561], [0.0, 2.518, -3.561], [0.0, 5.036, -3.561], [2.518, 0.0, -3.561], [2.518, 2.518, -3.561], [2.518, 5.036, -3.561], [5.036, 0.0, -3.561], [5.036, 2.518, -3.561], [5.036, 5.036, -3.561], [0.0, 1.259, -2.67], [0.0, 3.777, -2.67], [0.0, 6.294, -2.67], [2.518, 1.259, -2.67], [2.518, 3.777, -2.67], [2.518, 6.294, -2.67], [5.036, 1.259, -2.67], [5.036, 3.777, -2.67], [5.036, 6.294, -2.67], [1.259, 6.294, -1.78], [1.259, 1.259, -1.78], [1.259, 3.777, -1.78], [3.777, 6.294, -1.78], [3.777, 1.259, -1.78], [3.777, 3.777, -1.78], [6.294, 6.294, -1.78], [6.294, 1.259, -1.78], [6.294, 3.777, -1.78], [1.259, 7.553, -0.89], [1.259, 2.518, -0.89], [1.259, 5.036, -0.89], [3.777, 7.553, -0.89], [3.777, 2.518, -0.89], [3.777, 5.036, -0.89], [6.294, 7.553, -0.89], [6.294, 2.518, -0.89], [6.294, 5.036, -0.89], [2.518, 5.036, 0.0], [2.518, 0.0, 0.0], [2.518, 2.518, 0.0], [5.036, 5.036, 0.0], [5.036, 0.0, 0.0], [5.036, 2.518, 0.0], [7.553, 5.036, 0.0], [7.553, 0.0, 0.0], [7.553, 2.518, 0.0], [2.518, 6.294, 0.89], [2.518, 1.259, 0.89], [2.518, 3.777, 0.89], [5.036, 6.294, 0.89], [5.036, 1.259, 0.89], [5.036, 3.777, 0.89], [7.553, 6.294, 0.89], [7.553, 1.259, 0.89], [7.553, 3.777, 0.89], [3.777, 3.777, 1.78], [3.777, 6.294, 1.78], [3.777, 1.259, 1.78], [6.294, 3.777, 1.78], [6.294, 6.294, 1.78], [6.294, 1.259, 1.78], [1.259, 3.777, 1.78], [1.259, 6.294, 1.78], [1.259, 1.259, 1.78], [3.777, 5.036, 2.67], [3.777, 7.553, 2.67], [3.777, 2.518, 2.67], [6.294, 5.036, 2.67], [6.294, 7.553, 2.67], [6.294, 2.518, 2.67], [1.259, 5.036, 2.67], [1.259, 7.553, 2.67], [1.259, 2.518, 2.67], [5.036, 2.518, 3.561], [5.036, 5.036, 3.561], [5.036, 0.0, 3.561], [7.553, 2.518, 3.561], [7.553, 5.036, 3.561], [7.553, 0.0, 3.561], [2.518, 2.518, 3.561], [2.518, 5.036, 3.561], [2.518, 0.0, 3.561], [5.022, 6.294, 4.44], [0.007, 1.258, 4.441], [5.027, 1.259, 4.435], [5.025, 3.776, 4.438], [0.012, 6.294, 4.445], [0.007, 3.776, 4.444], [2.51, 6.298, 4.466], [2.521, 1.256, 4.466], [2.517, 3.776, 4.476], [6.297, 1.27, 5.282], [6.294, 6.283, 5.283], [6.292, 3.776, 5.284], [3.769, 6.306, 5.357], [3.78, 1.24, 5.356], [3.782, 3.782, 5.368], [1.258, 1.267, 5.369], [1.256, 6.287, 5.381], [1.252, 3.764, 5.386], [6.28, -0.002, 6.124], [6.29, 2.546, 6.149], [6.282, 5.005, 6.154], [3.806, 2.492, 6.239], [1.236, 0.008, 6.25], [3.796, 5.071, 6.258], [3.816, 7.551, 6.293], [1.234, 5.025, 6.293], [1.251, 2.508, 6.312], [5.099, 2.459, 7.031], [5.089, 5.089, 7.064], [7.444, 0.007, 7.083], [7.465, 5.008, 7.138], [5.123, 7.56, 7.131], [7.472, 2.535, 7.153], [2.556, 0.002, 7.202], [2.56, 2.503, 7.202], [2.539, 5.027, 7.218], [7.103, 1.271, 7.914], [5.484, 6.272, 7.944], [5.441, 1.31, 7.954], [7.081, 6.264, 7.954], [2.457, 6.275, 8.029], [7.316, 3.776, 8.03], [2.692, 3.769, 8.051], [2.587, 1.274, 8.117], [5.058, 3.74, 8.76], [1.077, 7.548, 9.016], [2.288, 2.832, 9.916], [4.123, 0.984, 9.925], [0.223, 4.599, 9.979], [5.967, 6.466, 10.157], [3.123, 5.714, 10.19], [6.899, 1.853, 10.37], [4.983, 3.764, 11.454], [1.191, 7.478, 11.598], [4.058, 6.555, 12.795], [0.307, 2.767, 12.89], [6.896, 5.575, 12.803], [3.124, 1.827, 12.716], [2.182, 4.659, 12.748], [5.946, 0.86, 12.872], [1.219, 7.498, 14.16], [5.004, 3.694, 14.068], [0.28, 4.643, 15.458], [4.058, 0.868, 15.427], [3.105, 5.59, 15.395], [6.882, 1.814, 15.49], [2.163, 2.762, 15.427], [5.941, 6.54, 15.463], [1.228, 7.477, 16.818], [4.998, 3.724, 16.726], [4.093, 6.546, 17.992], [0.289, 2.782, 18.077], [6.908, 5.604, 18.171], [3.127, 1.8, 18.083], [2.176, 4.641, 18.021], [5.966, 0.884, 18.134]]}, "structure_relaxed_in_r2scan": {"lattice_angstrom": [[7.553, 0.0, 0.0], [0.0, 7.553, 0.0], [1.215, 2.594, 30.023]], "species": ["Ta", "Ta", "Sn", "Sn", "Ta", "Ta", "Ta", "Ta", "Ta", "Ta", "C", "C", "C", "C", "C", "C", "C", "C", "C", "C", "C", "C", "C", "C", "C", "C", "C", "C", "C", "C", "C", "C", "C", "C", "C", "C", "C", "C", "C", "C", "C", "C", "C", "C", "C", "C", "C", "C", "C", "C", "C", "C", "C", "C", "C", "C", "C", "C", "C", "C", "C", "C", "C", "C", "C", "C", "C", "C", "C", "C", "C", "C", "C", "C", "C", "C", "C", "C", "C", "C", "C", "C", "C", "C", "C", "C", "C", "C", "C", "C", "C", "C", "C", "C", "C", "C", "C", "C", "C", "C", "C", "C", "C", "C", "C", "C", "C", "C", "C", "C", "C", "C", "C", "C", "C", "C", "C", "C", "C", "C", "C", "C", "C", "C", "C", "C", "C", "C", "C", "C", "C", "C", "C", "C", "C", "C", "C", "C", "C", "C", "C", "C", "C", "C", "C", "C", "C", "C", "C", "C", "C", "C", "C", "C", "C", "C", "C", "C", "C", "C", "C", "C", "C", "C", "C", "C", "C", "C", "C", "C", "Ta", "Ta", "Ta", "Ta", "Ta", "Ta", "Sn", "Sn", "Ta", "Ta", "Ta", "Ta", "Sn", "Sn", "Ta", "Ta", "Ta", "Ta", "Ta", "Ta", "Sn", "Sn", "Ta", "Ta", "Ta", "Ta", "Ta", "Ta", "Sn", "Sn", "Ta", "Ta"], "cartesian_positions_angstrom": [[3.813, 1.13, -10.702], [7.597, 4.942, -10.558], [1.978, 3.051, -9.464], [5.719, 6.961, -9.353], [1.04, 0.096, -9.309], [2.928, 5.794, -9.028], [6.771, 2.178, -9.014], [4.932, 4.032, -9.121], [3.711, 1.215, -8.115], [0.102, 5.148, -7.859], [5.105, 2.554, -7.215], [5.16, 5.017, -7.184], [2.264, 5.039, -7.115], [4.975, 7.504, -7.12], [2.066, 7.541, -7.068], [0.415, 2.564, -7.074], [0.48, 7.518, -7.096], [2.087, 2.524, -7.03], [5.053, 6.269, -6.313], [5.06, 3.774, -6.311], [5.065, 1.259, -6.286], [2.454, 3.79, -6.265], [2.441, 6.278, -6.24], [0.074, 1.26, -6.261], [2.422, 1.272, -6.192], [0.062, 6.353, -6.145], [0.066, 3.734, -6.176], [3.77, 3.773, -5.405], [3.761, 6.291, -5.392], [6.33, 1.256, -5.4], [3.774, 1.273, -5.357], [6.307, 6.318, -5.366], [6.32, 3.765, -5.373], [1.259, 6.274, -5.262], [1.258, 3.805, -5.278], [1.242, 1.258, -5.256], [3.773, 0.002, -4.478], [3.77, 5.032, -4.487], [3.771, 2.529, -4.472], [6.304, 5.038, -4.473], [6.292, 7.559, -4.466], [6.298, 2.514, -4.473], [1.26, 7.547, -4.405], [1.258, 2.529, -4.409], [1.262, 5.036, -4.405], [0.0, 0.0, -3.561], [0.0, 2.518, -3.561], [0.0, 5.036, -3.561], [2.518, 0.0, -3.561], [2.518, 2.518, -3.561], [2.518, 5.036, -3.561], [5.036, 0.0, -3.561], [5.036, 2.518, -3.561], [5.036, 5.036, -3.561], [0.0, 1.259, -2.67], [0.0, 3.777, -2.67], [0.0, 6.294, -2.67], [2.518, 1.259, -2.67], [2.518, 3.777, -2.67], [2.518, 6.294, -2.67], [5.036, 1.259, -2.67], [5.036, 3.777, -2.67], [5.036, 6.294, -2.67], [1.259, 6.294, -1.78], [1.259, 1.259, -1.78], [1.259, 3.777, -1.78], [3.777, 6.294, -1.78], [3.777, 1.259, -1.78], [3.777, 3.777, -1.78], [6.294, 6.294, -1.78], [6.294, 1.259, -1.78], [6.294, 3.777, -1.78], [1.259, 7.553, -0.89], [1.259, 2.518, -0.89], [1.259, 5.036, -0.89], [3.777, 7.553, -0.89], [3.777, 2.518, -0.89], [3.777, 5.036, -0.89], [6.294, 7.553, -0.89], [6.294, 2.518, -0.89], [6.294, 5.036, -0.89], [2.518, 5.036, 0.0], [2.518, 0.0, 0.0], [2.518, 2.518, 0.0], [5.036, 5.036, 0.0], [5.036, 0.0, 0.0], [5.036, 2.518, 0.0], [7.553, 5.036, 0.0], [7.553, 0.0, 0.0], [7.553, 2.518, 0.0], [2.518, 6.294, 0.89], [2.518, 1.259, 0.89], [2.518, 3.777, 0.89], [5.036, 6.294, 0.89], [5.036, 1.259, 0.89], [5.036, 3.777, 0.89], [7.553, 6.294, 0.89], [7.553, 1.259, 0.89], [7.553, 3.777, 0.89], [3.777, 3.777, 1.78], [3.777, 6.294, 1.78], [3.777, 1.259, 1.78], [6.294, 3.777, 1.78], [6.294, 6.294, 1.78], [6.294, 1.259, 1.78], [1.259, 3.777, 1.78], [1.259, 6.294, 1.78], [1.259, 1.259, 1.78], [3.777, 5.036, 2.67], [3.777, 7.553, 2.67], [3.777, 2.518, 2.67], [6.294, 5.036, 2.67], [6.294, 7.553, 2.67], [6.294, 2.518, 2.67], [1.259, 5.036, 2.67], [1.259, 7.553, 2.67], [1.259, 2.518, 2.67], [5.036, 2.518, 3.561], [5.036, 5.036, 3.561], [5.036, 0.0, 3.561], [7.553, 2.518, 3.561], [7.553, 5.036, 3.561], [7.553, 0.0, 3.561], [2.518, 2.518, 3.561], [2.518, 5.036, 3.561], [2.518, 0.0, 3.561], [5.023, 6.296, 4.441], [-0.001, 1.259, 4.442], [5.028, 1.259, 4.44], [5.03, 3.777, 4.441], [0.004, 6.294, 4.443], [0.005, 3.776, 4.444], [2.511, 6.3, 4.466], [2.515, 1.255, 4.468], [2.52, 3.777, 4.474], [6.291, 1.265, 5.293], [6.29, 6.288, 5.288], [6.296, 3.776, 5.292], [3.77, 6.297, 5.362], [3.778, 1.254, 5.363], [3.788, 3.774, 5.369], [1.249, 1.264, 5.365], [1.252, 6.29, 5.374], [1.252, 3.77, 5.379], [6.269, -0.002, 6.145], [6.294, 2.543, 6.158], [6.287, 5.015, 6.153], [3.797, 2.5, 6.264], [1.244, 0.009, 6.253], [3.79, 5.055, 6.262], [3.806, 7.55, 6.295], [1.232, 5.027, 6.29], [1.246, 2.51, 6.295], [5.102, 2.466, 7.048], [5.094, 5.088, 7.052], [7.448, 0.01, 7.083], [7.467, 5.01, 7.135], [5.102, 7.554, 7.157], [7.487, 2.527, 7.152], [2.539, -0.003, 7.18], [2.535, 2.513, 7.201], [2.532, 5.01, 7.204], [7.118, 1.265, 7.921], [5.507, 6.26, 7.986], [5.451, 1.313, 7.964], [7.092, 6.28, 7.961], [2.448, 6.242, 8.015], [7.294, 3.771, 8.007], [2.646, 3.756, 8.07], [2.581, 1.294, 8.106], [5.114, 3.811, 8.746], [1.176, 7.518, 9.005], [2.389, 2.783, 10.006], [4.24, 0.938, 9.915], [0.382, 4.55, 9.914], [6.068, 6.417, 10.192], [3.202, 5.706, 10.224], [7.008, 1.81, 10.366], [5.09, 3.723, 11.447], [1.309, 7.451, 11.592], [4.198, 6.476, 12.851], [0.466, 2.662, 12.921], [7.042, 5.484, 12.813], [3.285, 1.728, 12.726], [2.34, 4.556, 12.773], [6.112, 0.775, 12.883], [1.341, 7.403, 14.178], [5.12, 3.623, 14.092], [0.414, 4.545, 15.484], [4.194, 0.773, 15.438], [3.242, 5.509, 15.417], [7.017, 1.73, 15.491], [2.299, 2.71, 15.411], [6.075, 6.486, 15.483], [1.357, 7.395, 16.821], [5.13, 3.623, 16.73], [4.219, 6.465, 17.991], [0.401, 2.725, 18.05], [7.035, 5.526, 18.185], [3.243, 1.732, 18.102], [2.315, 4.583, 18.032], [6.107, 0.8, 18.135]]}}, {"contact_face": "(100)", "contact_strains_percent": [-4.9, -4.9], "area_angstrom2": 25.4, "formula": "C80Sn5Ta16", "electron_barrier_eV": 3.35, "hole_barrier_eV": 1.95, "interface_energy_J_per_m2": 3.14, "k_mesh": [6, 6, 1], "largest_force_eV_per_angstrom": 0.313, "relaxation_settled": true, "thickest_mixed_layer_angstrom": 0.0, "contact_atoms": 21, "contact_atoms_over_3.6_angstrom_from_the_semiconductors": 13, "structure_from_the_learned_potential": {"lattice_angstrom": [[5.035, 0.0, 0.0], [0.0, 5.035, 0.0], [-0.007, -1.263, 32.47]], "species": ["Ta", "Sn", "Ta", "Ta", "Ta", "C", "C", "C", "C", "C", "C", "C", "C", "C", "C", "C", "C", "C", "C", "C", "C", "C", "C", "C", "C", "C", "C", "C", "C", "C", "C", "C", "C", "C", "C", "C", "C", "C", "C", "C", "C", "C", "C", "C", "C", "C", "C", "C", "C", "C", "C", "C", "C", "C", "C", "C", "C", "C", "C", "C", "C", "C", "C", "C", "C", "C", "C", "C", "C", "C", "C", "C", "C", "C", "C", "C", "C", "C", "C", "C", "C", "C", "C", "C", "C", "Ta", "Ta", "Ta", "Sn", "Ta", "Ta", "Sn", "Ta", "Ta", "Sn", "Ta", "Ta", "Ta", "Ta", "Sn", "Ta"], "cartesian_positions_angstrom": [[5.037, 1.261, -11.717], [2.519, 1.256, -10.559], [1.238, 3.773, -10.185], [3.801, 3.776, -10.181], [5.037, 1.257, -9.074], [3.778, 4.624, -7.971], [1.257, 2.923, -7.972], [3.783, 2.922, -7.977], [1.25, 4.618, -7.974], [2.519, 2.614, -7.163], [2.514, 4.942, -7.157], [-0.002, 2.615, -7.117], [5.035, 4.94, -7.115], [2.52, 1.262, -6.332], [5.028, 1.263, -6.268], [2.514, 3.771, -6.159], [5.032, 3.778, -6.131], [3.772, 1.263, -5.388], [1.259, 1.267, -5.388], [1.263, 3.776, -5.298], [3.766, 3.771, -5.301], [1.263, 2.514, -4.449], [3.773, 0.009, -4.45], [1.263, 0.009, -4.454], [3.773, 2.505, -4.449], [2.518, 2.518, -3.561], [2.518, 0.0, -3.561], [0.0, 2.518, -3.561], [0.0, 0.0, -3.561], [2.518, 3.777, -2.67], [2.518, 1.259, -2.67], [0.0, 3.777, -2.67], [0.0, 1.259, -2.67], [3.777, 1.259, -1.78], [3.777, 3.777, -1.78], [1.259, 1.259, -1.78], [1.259, 3.777, -1.78], [3.777, 2.518, -0.89], [3.777, 5.036, -0.89], [1.259, 2.518, -0.89], [1.259, 5.036, -0.89], [0.0, 0.0, 0.0], [0.0, 2.518, 0.0], [2.518, 0.0, 0.0], [2.518, 2.518, 0.0], [0.0, 1.259, 0.89], [0.0, 3.777, 0.89], [2.518, 1.259, 0.89], [2.518, 3.777, 0.89], [1.259, 3.777, 1.78], [1.259, 1.259, 1.78], [3.777, 3.777, 1.78], [3.777, 1.259, 1.78], [1.259, 0.0, 2.67], [1.259, 2.518, 2.67], [3.777, 0.0, 2.67], [3.777, 2.518, 2.67], [2.518, 2.518, 3.561], [2.518, 0.0, 3.561], [5.036, 2.518, 3.561], [5.036, 0.0, 3.561], [2.507, 3.79, 4.448], [2.508, 1.248, 4.449], [5.022, 3.789, 4.453], [5.034, 1.243, 4.454], [1.247, 3.786, 5.344], [3.765, 3.786, 5.343], [1.259, 1.247, 5.346], [3.768, 1.247, 5.341], [1.261, 2.516, 6.186], [3.766, 2.517, 6.189], [1.257, -0.003, 6.285], [3.764, -0.002, 6.282], [5.031, 2.526, 7.022], [2.509, 2.515, 7.054], [5.031, 0.01, 7.175], [2.511, 0.006, 7.235], [5.036, 3.691, 8.009], [5.025, 1.36, 8.011], [2.512, 3.689, 8.058], [2.503, 1.356, 8.061], [3.781, 3.366, 8.867], [3.769, 1.669, 8.874], [1.251, 3.37, 8.874], [1.241, 1.678, 8.872], [5.03, 0.003, 9.973], [3.792, 2.518, 11.088], [1.227, 2.518, 11.089], [2.509, 0.0, 11.458], [5.026, -0.001, 12.618], [2.509, 3.786, 14.026], [5.026, 2.517, 13.92], [2.507, 1.246, 14.024], [5.03, -0.001, 15.302], [2.511, -0.0, 16.685], [1.235, 2.516, 16.688], [3.788, 2.517, 16.688], [5.029, -0.0, 18.069], [2.511, 3.786, 19.343], [5.028, 2.517, 19.453], [2.508, 1.247, 19.348]]}, "structure_relaxed_in_r2scan": {"lattice_angstrom": [[5.035, 0.0, 0.0], [0.0, 5.035, 0.0], [0.013, -1.264, 32.593]], "species": ["Ta", "Sn", "Ta", "Ta", "Ta", "C", "C", "C", "C", "C", "C", "C", "C", "C", "C", "C", "C", "C", "C", "C", "C", "C", "C", "C", "C", "C", "C", "C", "C", "C", "C", "C", "C", "C", "C", "C", "C", "C", "C", "C", "C", "C", "C", "C", "C", "C", "C", "C", "C", "C", "C", "C", "C", "C", "C", "C", "C", "C", "C", "C", "C", "C", "C", "C", "C", "C", "C", "C", "C", "C", "C", "C", "C", "C", "C", "C", "C", "C", "C", "C", "C", "C", "C", "C", "C", "Ta", "Ta", "Ta", "Sn", "Ta", "Ta", "Sn", "Ta", "Ta", "Sn", "Ta", "Ta", "Ta", "Ta", "Sn", "Ta"], "cartesian_positions_angstrom": [[5.025, 1.262, -11.722], [2.507, 1.262, -10.532], [1.201, 3.779, -10.213], [3.813, 3.78, -10.212], [5.025, 1.262, -9.084], [3.775, 4.594, -7.98], [1.243, 2.964, -7.981], [3.774, 2.965, -7.979], [1.243, 4.595, -7.98], [2.509, 2.612, -7.176], [2.509, 4.944, -7.175], [-0.009, 2.623, -7.112], [5.027, 4.936, -7.111], [2.505, 1.262, -6.34], [5.024, 1.262, -6.282], [2.516, 3.778, -6.171], [5.032, 3.779, -6.124], [3.758, 1.259, -5.39], [1.253, 1.262, -5.388], [1.265, 3.776, -5.299], [3.765, 3.777, -5.298], [1.263, 2.512, -4.449], [3.772, 0.008, -4.45], [1.264, 0.007, -4.451], [3.772, 2.51, -4.451], [2.518, 2.518, -3.561], [2.518, 0.0, -3.561], [0.0, 2.518, -3.561], [0.0, 0.0, -3.561], [2.518, 3.777, -2.67], [2.518, 1.259, -2.67], [0.0, 3.777, -2.67], [0.0, 1.259, -2.67], [3.777, 1.259, -1.78], [3.777, 3.777, -1.78], [1.259, 1.259, -1.78], [1.259, 3.777, -1.78], [3.777, 2.518, -0.89], [3.777, 5.036, -0.89], [1.259, 2.518, -0.89], [1.259, 5.036, -0.89], [0.0, 0.0, 0.0], [0.0, 2.518, 0.0], [2.518, 0.0, 0.0], [2.518, 2.518, 0.0], [0.0, 1.259, 0.89], [0.0, 3.777, 0.89], [2.518, 1.259, 0.89], [2.518, 3.777, 0.89], [1.259, 3.777, 1.78], [1.259, 1.259, 1.78], [3.777, 3.777, 1.78], [3.777, 1.259, 1.78], [1.259, 0.0, 2.67], [1.259, 2.518, 2.67], [3.777, 0.0, 2.67], [3.777, 2.518, 2.67], [2.518, 2.518, 3.561], [2.518, 0.0, 3.561], [5.036, 2.518, 3.561], [5.036, 0.0, 3.561], [2.513, 3.792, 4.448], [2.513, 1.245, 4.448], [5.032, 3.789, 4.453], [5.034, 1.246, 4.451], [1.261, 3.785, 5.342], [3.767, 3.789, 5.341], [1.26, 1.252, 5.342], [3.77, 1.248, 5.336], [1.262, 2.518, 6.19], [3.765, 2.516, 6.181], [1.267, 0.001, 6.28], [3.775, 0.004, 6.284], [5.029, 2.515, 7.014], [2.516, 2.518, 7.058], [5.04, -0.003, 7.176], [2.519, -0.006, 7.234], [5.039, 3.674, 8.001], [5.04, 1.358, 8.001], [2.52, 3.681, 8.067], [2.521, 1.348, 8.062], [3.788, 3.331, 8.872], [3.788, 1.7, 8.87], [1.253, 3.33, 8.872], [1.256, 1.701, 8.871], [5.04, -0.002, 9.977], [3.828, 2.516, 11.107], [1.216, 2.516, 11.108], [2.522, -0.002, 11.425], [5.039, -0.002, 12.616], [2.521, 3.795, 14.045], [5.039, 2.516, 13.964], [2.521, 1.236, 14.045], [5.038, -0.002, 15.342], [2.52, -0.002, 16.744], [1.232, 2.516, 16.744], [3.81, 2.515, 16.744], [5.038, -0.003, 18.145], [2.521, 3.795, 19.442], [5.038, 2.515, 19.524], [2.52, 1.236, 19.442]]}}], "notes_on_the_results": {"notes": ["the search could add or remove atoms at the chemical potentials given, as if from a reservoir, and the interface energy includes what that gained; had the two crystals been their only source, with pure elements left over, the same cells would give 3.64 J/m², or less if those elements reacted in turn"]}, "run_times": ["structure search with the learned potential PET-MAD, 4 runs (101 to 202 atoms): 487 to 916 s each on 16 vCPUs (Intel Xeon).", "r²SCAN relaxation in our DFT code, 3 runs (101 to 202 atoms): 245 to 587 s each on 16 vCPUs (AMD EPYC, Intel Xeon).", "r²SCAN single point in our DFT code (151 atoms): 314 s on 16 vCPUs (AMD EPYC).", "r²SCAN single point in our DFT code, 2 runs (101 to 202 atoms): 57 to 139 s each on 16 vCPUs (AMD EPYC)."]}